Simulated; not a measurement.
{"formula": "CoInTiSe3", "space_group": "P2_1/m", "property": "band gap", "method": {"name": "HSE06, without phonons or spin–orbit coupling", "program": "dft", "known_error": "In our tests on 44 magnetic insulators of 3d metals, HSE06 missed the measured gap, mostly an edge of absorption, by 0.7 eV on average, and was usually too wide."}, "notes": ["Whether the gap is direct is judged in the zone of the magnetic cell, which is 4 times as large as the crystal's primitive cell and folds its bands.", "HSE06 can open a false gap in a magnetic chalcogenide, pnictide or intermetallic compound of V, Cr, Fe, Co or Ni that is really a metal, or make a real gap far too wide: in one of our tests three times the measured one.", "HSE06 with spin–orbit coupling isn't set up here for magnets.", "Spin–orbit coupling, which is left out, may change this gap.", "The remaining notes are on the crystal's structure and ground state.", "r²SCAN's large moments can open a gap in a chalcogenide or pnictide of Fe, Co or Ni that is really a metal, as FeSe is, though a real gap may also be over twice as wide.", "r²SCAN can choose the wrong magnetic order, or give one to a crystal that really has none.", "r²SCAN puts the magnetic metals Cr, Fe and Co too low in energy beside many of their compounds, so this crystal's energy above the hull may be too high."], "caution": "The crystal's structure or ground state is in some doubt; see the notes after the results.", "values": {"band_gap_eV": 1.0, "gap_type": "indirect, but nearly direct", "least_direct_gap_eV": 1.02, "band_gap_with_spin_orbit_eV": null}, "structure": {"cell": {"a": 8.053, "b": 3.647, "c": 10.291, "beta": 114.52}, "sites": [["Co", "2e", 0.0723, 0.25, 0.112], ["In", "2e", 0.3124, 0.25, 0.7784], ["Ti", "2e", 0.7116, 0.25, 0.6719], ["Se", "2e", 0.0756, 0.25, 0.3424], ["Se", "2e", 0.5496, 0.25, 0.3849], ["Se", "2e", 0.7579, 0.25, 0.9284]], "relaxed_in": "r²SCAN", "starting_structure": "a calculated one from the Alexandria database"}, "ground_state": {"method": "r²SCAN", "program": "dft", "energy_above_hull_meV_per_atom": 94, "band_gap_eV": 0.53, "magnetic_order": "antiferromagnetic"}, "notes_on_the_results": {"notes": ["The remaining notes are on the crystal's structure and ground state.", "The crystal's relaxation moved far from the starting structure.", "In its magnetic order, a distortion shifts atoms by up to 0.02 Å, which is averaged out in the structure that is given."]}, "run_times": {"this_property": ["HSE06 single point with band energies, 2 runs (48 atoms, 4 k-points, bands at 3 k-points, spin-polarised): 2.3 to 2.5 min each on 32 vCPUs (AMD EPYC).", "PBEsol+U single point, 2 runs (48 atoms, 4 k-points, spin-polarised): 35 to 44 s each on 4 vCPUs (AMD EPYC).", "PBEsol+U search for the lowest filling of the orbitals (48 atoms, 4 k-points, spin-polarised, light settings): 5.2 min on 16 vCPUs (AMD EPYC).", "Together these used 4.0 vCPU-hours."]}}